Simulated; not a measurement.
{"formula": "LiCoScF6", "space_group": "P-31c", "property": "orbital make-up of the electronic states", "method": {"name": "r²SCAN+U (U = 2.3 eV on Co), with Löwdin's projections of the states", "program": "our DFT code", "known_error": "In our tests on eleven compounds of Cr to Ni, VASP's U, which acts on other orbitals than our DFT code's, gave the d states 1 to 9 points more of the valence edge, in one made the lowest empty state another band's, and moved the d states' centre up by up to 0.4 eV and the anion's p down by up to 0.6 in the five where those were compared, while another choice of orbitals often changes a share by 10 to 60% of itself."}, "notes": ["Our DFT code projects the states on free atoms' orbitals, made orthogonal by Löwdin's method, and our own script averages over energy, so counts and shares are approximate.", "A shell's centre is the mean energy of the middle 80% of its filled states, over all its element's atoms, and its marks are the means around their 10% and 90% points. Its count includes its share of the bonds, so a formally empty shell has one too.", "What a shell has below the lowest energy that is counted, as in the 2s bands of N, O and F, is left out, so its count can be short.", "Energies are from the valence-band top, and states are counted down to −12 eV. A shell may have gaps between its marks, so its centre is a mean and needn't be a level. Weight in a distant band can pull a mark far out, and the centre too.", "The U lowers the filled states of the shell that it acts on and raises the empty ones, so these figures depend on its size.", "The shares of the highest filled and the lowest empty state are means over any states that are degenerate with them. Those within 0.3 eV can differ, since a flatter band nearby can outweigh that state.", "The rest of the states lies in shells that aren't named, such as most elements' outer s, or in no orbital, as between the atoms. Most metals' empty p shells aren't projected on, so their neighbours' counts and shares take in part of that weight.", "The d shell of Sc is wide enough to take in part of the neighbours' states, so its weight in the filled states can be too high.", "The remaining notes are on the crystal's structure and ground state.", "In our tests on five chlorides and bromides, the gap in r²SCAN with a U was up to 1.5 eV too narrow. We have tested no fluoride, whose gap may be several eV too narrow.", "r²SCAN+U can choose the wrong magnetic order, or give one to a crystal that really has none."], "caution": "The crystal's structure or ground state is in some doubt; see the notes after the results.", "structure": {"cell": {"a": 5.263, "c": 8.792}, "sites": [["Li", "2b", 0, 0, 0], ["Co", "2c", "1/3", "2/3", 0.25], ["Sc", "2d", "2/3", "1/3", 0.25], ["F", "12i", 0.0032, 0.3405, 0.63]], "relaxed_in": "r²SCAN+U (U = 2.3 eV on Co)", "starting_structure": "a calculated one from the Alexandria database"}, "values": {"filled_shells": {"Co 3d": {"electrons_per_atom": 7.1, "centre_eV": -2.04, "lower_mark_eV": -5.1, "upper_mark_eV": 0.0}, "Sc 3d": {"electrons_per_atom": 1.0, "centre_eV": -4.28, "lower_mark_eV": -5.2, "upper_mark_eV": -3.0}, "F 2p": {"electrons_per_atom": 5.7, "centre_eV": -3.59, "lower_mark_eV": -5.0, "upper_mark_eV": -2.2}}, "shares_within_0.3_eV_of_the_valence_band_top_percent": {"Co 3d": 87, "F 2p": 12}, "shares_within_0.3_eV_of_the_conduction_band_bottom_percent": {"Co 3d": 93, "Sc 3d": 3, "F 2p": 3, "the rest": 1}, "shares_of_the_highest_filled_state_percent": {"Co 3d": 85, "F 2p": 15}, "shares_of_the_lowest_empty_state_percent": {"Co 3d": 91, "Sc 3d": 5, "F 2p": 3, "the rest": 1}, "other_spins_edge_below_the_valence_band_top_eV": 0.81, "other_spins_edge_above_the_conduction_band_bottom_eV": 1.16, "top_and_bottom_have_opposite_spins": false}, "ground_state": {"method": "r²SCAN+U", "program": "our DFT code", "energy_above_hull_meV_per_atom": 69, "magnetic_order": "ferromagnetic", "kind_of_order_is_decided_in_this_method": false}, "notes_on_the_results": {"notes": ["The remaining notes are on the crystal's structure and ground state.", "The magnetic order is undecided, since the lowest states are too close to rank with confidence.", "The electrons with a U may settle in several states, and this is the lowest that a search found in this cell."]}, "run_times": {"this_property": ["Our DFT code, r²SCAN+U single point with density of states (18 atoms, 108 k-points, 1,008-point k-mesh for the density of states, spin-polarised): 42 s on 16 vCPUs (Intel Xeon)."]}}